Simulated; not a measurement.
{"formula": "Nb6PdPt", "space_group": "Pm-3", "property": "Bader charges", "method": {"name": "r²SCAN, with Bader's analysis of the density", "program": "our DFT code", "known_error": "In our tests on over 100 crystals, our DFT code's and VASP's mean charges of an element differed by 0.01 e in the median, and by about 0.3 e at most, in perchlorates, where our DFT code's match a calculation with all the electrons."}, "notes": ["A Bader charge is not an oxidation state: in a salt it's usually smaller, and in an alloy it also counts how the atoms share the space.", "Our own script averages the atoms' charges, and gives any maximum of the density on a bond between two like atoms of a non-metal or metalloid to those atoms.", "Electrons between the atoms, as in an electride, count as an atom's unless the density has a maximum there.", "The values leave out spin–orbit coupling."], "values": {"mean_charges_e": {"Nb": 0.62, "Pd": -1.59, "Pt": -2.1}, "mean_basin_volumes_Å3": {"Nb": 15.8, "Pd": 20.6, "Pt": 23.2}}, "structure": {"cell": {"a": 5.173}, "sites": [["Nb", "6f", 0.2514, 0, 0.5], ["Pd", "1a", 0, 0, 0], ["Pt", "1b", 0.5, 0.5, 0.5]], "relaxed_in": "r²SCAN", "starting_structure": "a calculated one from the Materials Project"}, "ground_state": {"method": "r²SCAN", "program": "our DFT code", "energy_above_hull_meV_per_atom": 24, "magnetic_order": "none"}, "run_times": {"this_property": ["Our DFT code, r²SCAN single point with Bader charges (8 atoms, 686 k-points): 22 s on 4 vCPUs (AMD EPYC)."]}}